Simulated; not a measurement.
{"series": "N going under Mo(321)", "what_changes": "the coverage", "about": "These values are gathered from the members' own records, and the series may have further members that aren't given here. A pair of members is compared in the methods that have both. The methods disagree on it if two put it in opposite orders, each by more than any stated margin, and it's otherwise too close to tell if one is within that margin. Signs are counted likewise. A percentage is null where the mean size is within the margin. Agreement between methods doesn't show that they're right.", "quantities": [{"quantity": "the shallow state's energy over that on the face, in eV", "methods_and_checks": ["Plane-wave PAW DFT in VASP 6.6.1, with its usual datasets at 450 eV. rev-vdW-DF2 made the structures, from the proposals of the learned potential PET-MAD. RPBE, BEEF-vdW and r²SCAN+rVV10 are single points on those, with all lengths scaled to each one's own lattice. The face is an ideal one, in a small cell with no other defect, and energies are electronic unless they say otherwise. The shallow zone is the first 2 to 3 Å under the face, and the deep one the next as many. The values are for one atom going under, while any others stay on the face. Our check against measurements, mostly quoted ones, had only lone atoms in pure metals, with no halogen and only two on a lattice site. It added the interstitials' zero-point energies. For the deepest H's energy against the enthalpy of solution in the bulk, in 14 cases (H), rev-vdW-DF2 was off by a mean 0.11 eV (24% of their mean size), and by 21% in the changes between them, which met our mark. The first figure is 42% in RPBE, 52% in BEEF-vdW and 23% in r²SCAN+rVV10. For the face's state against the deepest, beside the enthalpy of segregation, in 15 cases (C, S, Si and H), rev-vdW-DF2 was off by a mean 0.29 eV (23% of their mean size), and by 56% in the changes between them, which missed our mark. The first figure is 25% in RPBE, 25% in BEEF-vdW and 30% in r²SCAN+rVV10. Those on a lattice site were off by 0.70 eV (50%) and 0.75 eV (79%), against measurements that we had marked beforehand as weak. For the barriers against measured ones, most of which are of diffusion in the bulk and were set beside the inner hop's, in 15 cases (C, H, N and O), rev-vdW-DF2 was off by a mean 0.24 eV (18% of their mean size), and by 34% in the changes between them, which missed our mark. The first figure is 17% in RPBE, 19% in BEEF-vdW and 19% in r²SCAN+rVV10."], "members": [{"member": "1.8 on each nm²", "rev-vdW-DF2": 1.49, "RPBE": 1.64, "BEEF-vdW": 1.64, "r²SCAN+rVV10": 1.59}, {"member": "5.4 on each nm²", "note": "The deep state has a whole plane of the film shifted sideways by 0.3 Å, so its energy may depend on the slab's size. The top before the shallow state has a whole plane of the film shifted sideways by 0.3 Å, so its energy may depend on the slab's size. ", "rev-vdW-DF2": 1.11, "RPBE": 1.33, "BEEF-vdW": 1.3, "r²SCAN+rVV10": 1.25}, {"member": "10.8 on each nm²", "note": "The shallow state isn't the lowest that was found. A structure with a further guest on another site lies 0.06 eV lower, in rev-vdW-DF2 on the structures' mesh, and such structures weren't sought for themselves. The deep state has a whole plane of the film shifted sideways by 0.3 Å, so its energy may depend on the slab's size. The top before the shallow state has a whole plane of the film shifted sideways by 0.4 Å, so its energy may depend on the slab's size. The top before the deep state has a whole plane of the film shifted sideways by 0.4 Å, so its energy may depend on the slab's size.", "rev-vdW-DF2": 0.64, "RPBE": 0.75, "BEEF-vdW": 0.73, "r²SCAN+rVV10": 0.71}], "agreement": {"margin": 0.05, "all methods": {"on_each_member's_sign": {"agree": 3, "disagree": 0}, "on_each_pair's_order": {"agree": 3, "disagree": 0}}, "RPBE against rev-vdW-DF2": {"on_each_member's_sign": {"agree": 3, "disagree": 0}, "on_each_pair's_order": {"agree": 3, "disagree": 0}, "mean_difference": 0.16, "mean_absolute_difference_as_percent_of_the_mean_size": 14.8, "mean_absolute_difference_in_changes_between_members_as_percent_of_their_mean_size": 12.9}, "BEEF-vdW against rev-vdW-DF2": {"on_each_member's_sign": {"agree": 3, "disagree": 0}, "on_each_pair's_order": {"agree": 3, "disagree": 0}, "mean_difference": 0.143, "mean_absolute_difference_as_percent_of_the_mean_size": 13.3, "mean_absolute_difference_in_changes_between_members_as_percent_of_their_mean_size": 11.8}, "r²SCAN+rVV10 against rev-vdW-DF2": {"on_each_member's_sign": {"agree": 3, "disagree": 0}, "on_each_pair's_order": {"agree": 3, "disagree": 0}, "mean_difference": 0.103, "mean_absolute_difference_as_percent_of_the_mean_size": 9.6, "mean_absolute_difference_in_changes_between_members_as_percent_of_their_mean_size": 8.2}}}, {"quantity": "the deep state's energy over that on the face, in eV", "methods_and_checks": ["Plane-wave PAW DFT in VASP 6.6.1, with its usual datasets at 450 eV. rev-vdW-DF2 made the structures, from the proposals of the learned potential PET-MAD. RPBE, BEEF-vdW and r²SCAN+rVV10 are single points on those, with all lengths scaled to each one's own lattice. The face is an ideal one, in a small cell with no other defect, and energies are electronic unless they say otherwise. The shallow zone is the first 2 to 3 Å under the face, and the deep one the next as many. The values are for one atom going under, while any others stay on the face. Our check against measurements, mostly quoted ones, had only lone atoms in pure metals, with no halogen and only two on a lattice site. It added the interstitials' zero-point energies. For the deepest H's energy against the enthalpy of solution in the bulk, in 14 cases (H), rev-vdW-DF2 was off by a mean 0.11 eV (24% of their mean size), and by 21% in the changes between them, which met our mark. The first figure is 42% in RPBE, 52% in BEEF-vdW and 23% in r²SCAN+rVV10. For the face's state against the deepest, beside the enthalpy of segregation, in 15 cases (C, S, Si and H), rev-vdW-DF2 was off by a mean 0.29 eV (23% of their mean size), and by 56% in the changes between them, which missed our mark. The first figure is 25% in RPBE, 25% in BEEF-vdW and 30% in r²SCAN+rVV10. Those on a lattice site were off by 0.70 eV (50%) and 0.75 eV (79%), against measurements that we had marked beforehand as weak. For the barriers against measured ones, most of which are of diffusion in the bulk and were set beside the inner hop's, in 15 cases (C, H, N and O), rev-vdW-DF2 was off by a mean 0.24 eV (18% of their mean size), and by 34% in the changes between them, which missed our mark. The first figure is 17% in RPBE, 19% in BEEF-vdW and 19% in r²SCAN+rVV10."], "members": [{"member": "1.8 on each nm²", "rev-vdW-DF2": 1.88, "RPBE": 1.98, "BEEF-vdW": 1.98, "r²SCAN+rVV10": 2.01}, {"member": "5.4 on each nm²", "note": "The deep state has a whole plane of the film shifted sideways by 0.3 Å, so its energy may depend on the slab's size. The top before the shallow state has a whole plane of the film shifted sideways by 0.3 Å, so its energy may depend on the slab's size. ", "rev-vdW-DF2": 1.6, "RPBE": 1.82, "BEEF-vdW": 1.79, "r²SCAN+rVV10": 1.79}, {"member": "10.8 on each nm²", "note": "The shallow state isn't the lowest that was found. A structure with a further guest on another site lies 0.06 eV lower, in rev-vdW-DF2 on the structures' mesh, and such structures weren't sought for themselves. The deep state has a whole plane of the film shifted sideways by 0.3 Å, so its energy may depend on the slab's size. The top before the shallow state has a whole plane of the film shifted sideways by 0.4 Å, so its energy may depend on the slab's size. The top before the deep state has a whole plane of the film shifted sideways by 0.4 Å, so its energy may depend on the slab's size.", "rev-vdW-DF2": 1.19, "RPBE": 1.26, "BEEF-vdW": 1.25, "r²SCAN+rVV10": 1.28}], "agreement": {"margin": 0.05, "all methods": {"on_each_member's_sign": {"agree": 3, "disagree": 0}, "on_each_pair's_order": {"agree": 3, "disagree": 0}}, "RPBE against rev-vdW-DF2": {"on_each_member's_sign": {"agree": 3, "disagree": 0}, "on_each_pair's_order": {"agree": 3, "disagree": 0}, "mean_difference": 0.13, "mean_absolute_difference_as_percent_of_the_mean_size": 8.4, "mean_absolute_difference_in_changes_between_members_as_percent_of_their_mean_size": 21.7}, "BEEF-vdW against rev-vdW-DF2": {"on_each_member's_sign": {"agree": 3, "disagree": 0}, "on_each_pair's_order": {"agree": 3, "disagree": 0}, "mean_difference": 0.117, "mean_absolute_difference_as_percent_of_the_mean_size": 7.5, "mean_absolute_difference_in_changes_between_members_as_percent_of_their_mean_size": 18.8}, "r²SCAN+rVV10 against rev-vdW-DF2": {"on_each_member's_sign": {"agree": 3, "disagree": 0}, "on_each_pair's_order": {"agree": 3, "disagree": 0}, "mean_difference": 0.137, "mean_absolute_difference_as_percent_of_the_mean_size": 8.8, "mean_absolute_difference_in_changes_between_members_as_percent_of_their_mean_size": 14.5}}}, {"quantity": "the barrier from the face to the shallow state, in eV", "methods_and_checks": ["Plane-wave PAW DFT in VASP 6.6.1, with its usual datasets at 450 eV. rev-vdW-DF2 made the structures, from the proposals of the learned potential PET-MAD. RPBE, BEEF-vdW and r²SCAN+rVV10 are single points on those, with all lengths scaled to each one's own lattice. The face is an ideal one, in a small cell with no other defect, and energies are electronic unless they say otherwise. The shallow zone is the first 2 to 3 Å under the face, and the deep one the next as many. The values are for one atom going under, while any others stay on the face. Our check against measurements, mostly quoted ones, had only lone atoms in pure metals, with no halogen and only two on a lattice site. It added the interstitials' zero-point energies. For the deepest H's energy against the enthalpy of solution in the bulk, in 14 cases (H), rev-vdW-DF2 was off by a mean 0.11 eV (24% of their mean size), and by 21% in the changes between them, which met our mark. The first figure is 42% in RPBE, 52% in BEEF-vdW and 23% in r²SCAN+rVV10. For the face's state against the deepest, beside the enthalpy of segregation, in 15 cases (C, S, Si and H), rev-vdW-DF2 was off by a mean 0.29 eV (23% of their mean size), and by 56% in the changes between them, which missed our mark. The first figure is 25% in RPBE, 25% in BEEF-vdW and 30% in r²SCAN+rVV10. Those on a lattice site were off by 0.70 eV (50%) and 0.75 eV (79%), against measurements that we had marked beforehand as weak. For the barriers against measured ones, most of which are of diffusion in the bulk and were set beside the inner hop's, in 15 cases (C, H, N and O), rev-vdW-DF2 was off by a mean 0.24 eV (18% of their mean size), and by 34% in the changes between them, which missed our mark. The first figure is 17% in RPBE, 19% in BEEF-vdW and 19% in r²SCAN+rVV10."], "members": [{"member": "1.8 on each nm²", "rev-vdW-DF2": 2.34, "RPBE": 2.43, "BEEF-vdW": 2.44, "r²SCAN+rVV10": 2.52}, {"member": "5.4 on each nm²", "note": "The deep state has a whole plane of the film shifted sideways by 0.3 Å, so its energy may depend on the slab's size. The top before the shallow state has a whole plane of the film shifted sideways by 0.3 Å, so its energy may depend on the slab's size. ", "rev-vdW-DF2": 1.76, "RPBE": 1.83, "BEEF-vdW": 1.79, "r²SCAN+rVV10": 1.95}, {"member": "10.8 on each nm²", "note": "The shallow state isn't the lowest that was found. A structure with a further guest on another site lies 0.06 eV lower, in rev-vdW-DF2 on the structures' mesh, and such structures weren't sought for themselves. The deep state has a whole plane of the film shifted sideways by 0.3 Å, so its energy may depend on the slab's size. The top before the shallow state has a whole plane of the film shifted sideways by 0.4 Å, so its energy may depend on the slab's size. The top before the deep state has a whole plane of the film shifted sideways by 0.4 Å, so its energy may depend on the slab's size.", "rev-vdW-DF2": 1.97, "RPBE": 2.0, "BEEF-vdW": 1.99, "r²SCAN+rVV10": 2.18}], "agreement": {"margin": 0.05, "all methods": {"on_each_member's_sign": {"agree": 3, "disagree": 0}, "on_each_pair's_order": {"agree": 3, "disagree": 0}}, "RPBE against rev-vdW-DF2": {"on_each_member's_sign": {"agree": 3, "disagree": 0}, "on_each_pair's_order": {"agree": 3, "disagree": 0}, "mean_difference": 0.0633, "mean_absolute_difference_as_percent_of_the_mean_size": 3.1, "mean_absolute_difference_in_changes_between_members_as_percent_of_their_mean_size": 10.3}, "BEEF-vdW against rev-vdW-DF2": {"on_each_member's_sign": {"agree": 3, "disagree": 0}, "on_each_pair's_order": {"agree": 3, "disagree": 0}, "mean_difference": 0.05, "mean_absolute_difference_as_percent_of_the_mean_size": 2.5, "mean_absolute_difference_in_changes_between_members_as_percent_of_their_mean_size": 13.8}, "r²SCAN+rVV10 against rev-vdW-DF2": {"on_each_member's_sign": {"agree": 3, "disagree": 0}, "on_each_pair's_order": {"agree": 3, "disagree": 0}, "mean_difference": 0.193, "mean_absolute_difference_as_percent_of_the_mean_size": 9.6, "mean_absolute_difference_in_changes_between_members_as_percent_of_their_mean_size": 5.2}}}, {"quantity": "the barrier from the shallow state to the deep state, in eV", "methods_and_checks": ["Plane-wave PAW DFT in VASP 6.6.1, with its usual datasets at 450 eV. rev-vdW-DF2 made the structures, from the proposals of the learned potential PET-MAD. RPBE, BEEF-vdW and r²SCAN+rVV10 are single points on those, with all lengths scaled to each one's own lattice. The face is an ideal one, in a small cell with no other defect, and energies are electronic unless they say otherwise. The shallow zone is the first 2 to 3 Å under the face, and the deep one the next as many. The values are for one atom going under, while any others stay on the face. Our check against measurements, mostly quoted ones, had only lone atoms in pure metals, with no halogen and only two on a lattice site. It added the interstitials' zero-point energies. For the deepest H's energy against the enthalpy of solution in the bulk, in 14 cases (H), rev-vdW-DF2 was off by a mean 0.11 eV (24% of their mean size), and by 21% in the changes between them, which met our mark. The first figure is 42% in RPBE, 52% in BEEF-vdW and 23% in r²SCAN+rVV10. For the face's state against the deepest, beside the enthalpy of segregation, in 15 cases (C, S, Si and H), rev-vdW-DF2 was off by a mean 0.29 eV (23% of their mean size), and by 56% in the changes between them, which missed our mark. The first figure is 25% in RPBE, 25% in BEEF-vdW and 30% in r²SCAN+rVV10. Those on a lattice site were off by 0.70 eV (50%) and 0.75 eV (79%), against measurements that we had marked beforehand as weak. For the barriers against measured ones, most of which are of diffusion in the bulk and were set beside the inner hop's, in 15 cases (C, H, N and O), rev-vdW-DF2 was off by a mean 0.24 eV (18% of their mean size), and by 34% in the changes between them, which missed our mark. The first figure is 17% in RPBE, 19% in BEEF-vdW and 19% in r²SCAN+rVV10."], "members": [{"member": "1.8 on each nm²", "rev-vdW-DF2": 1.33, "RPBE": 1.19, "BEEF-vdW": 1.21, "r²SCAN+rVV10": 1.4}, {"member": "5.4 on each nm²", "note": "The deep state has a whole plane of the film shifted sideways by 0.3 Å, so its energy may depend on the slab's size. The top before the shallow state has a whole plane of the film shifted sideways by 0.3 Å, so its energy may depend on the slab's size. ", "rev-vdW-DF2": 1.62, "RPBE": 1.56, "BEEF-vdW": 1.57, "r²SCAN+rVV10": 1.74}, {"member": "10.8 on each nm²", "note": "The shallow state isn't the lowest that was found. A structure with a further guest on another site lies 0.06 eV lower, in rev-vdW-DF2 on the structures' mesh, and such structures weren't sought for themselves. The deep state has a whole plane of the film shifted sideways by 0.3 Å, so its energy may depend on the slab's size. The top before the shallow state has a whole plane of the film shifted sideways by 0.4 Å, so its energy may depend on the slab's size. The top before the deep state has a whole plane of the film shifted sideways by 0.4 Å, so its energy may depend on the slab's size.", "rev-vdW-DF2": 1.86, "RPBE": 1.73, "BEEF-vdW": 1.75, "r²SCAN+rVV10": 1.93}], "agreement": {"margin": 0.05, "all methods": {"on_each_member's_sign": {"agree": 3, "disagree": 0}, "on_each_pair's_order": {"agree": 3, "disagree": 0}}, "RPBE against rev-vdW-DF2": {"on_each_member's_sign": {"agree": 3, "disagree": 0}, "on_each_pair's_order": {"agree": 3, "disagree": 0}, "mean_difference": -0.11, "mean_absolute_difference_as_percent_of_the_mean_size": 6.9, "mean_absolute_difference_in_changes_between_members_as_percent_of_their_mean_size": 15.1}, "BEEF-vdW against rev-vdW-DF2": {"on_each_member's_sign": {"agree": 3, "disagree": 0}, "on_each_pair's_order": {"agree": 3, "disagree": 0}, "mean_difference": -0.0933, "mean_absolute_difference_as_percent_of_the_mean_size": 5.8, "mean_absolute_difference_in_changes_between_members_as_percent_of_their_mean_size": 13.2}, "r²SCAN+rVV10 against rev-vdW-DF2": {"on_each_member's_sign": {"agree": 3, "disagree": 0}, "on_each_pair's_order": {"agree": 3, "disagree": 0}, "mean_difference": 0.0867, "mean_absolute_difference_as_percent_of_the_mean_size": 5.4, "mean_absolute_difference_in_changes_between_members_as_percent_of_their_mean_size": 9.4}}}]}